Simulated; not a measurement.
{"film": "amorphous In–Ga–Zn oxide (In:Ga:Zn = 3:2:1)", "defect": "one H in an oxygen vacancy", "method": "Plane-wave PAW DFT in VASP 6.6.1, with the potentials In_d, Ga_d_GW, Zn, O and H, at 450 eV, in a periodic amorphous cell of about 72 metal atoms, made self-consistent at the one k-point (¼, ¼, ¼). Each run begins with a rough one in PBEsol, which in a charged cell gives a BRMIX warning, as it starts from neutral atoms. Every run is a single point at a structure that r²SCAN relaxed in our DFT code, in a cell that a learned potential had quenched. A defect's structure is a minimum from a search about one site. It needn't be the lowest there, nor its charge the stable one. The cell has one defect for about 100 O, and a uniform background cancels any charge. Its O are matched to the perfect film's by the least movement, which also names any vacant site, and a distance from the defect is from the nearest of that site and its H. r²SCAN and LAK are meta-GGAs, and HSE06 is a screened hybrid. A quadrupole coupling, as NMR sees it, is C_Q = eQV_zz/h, where V_zz is the largest principal value in size of the electric field gradient at the nucleus, with the atoms at rest and no spin. η is that tensor's asymmetry, from 0 to 1, and near 1 the sign of C_Q means little. Q is 2.85783 for ²H, −25.58 for ¹⁷O, 772 for ¹¹⁵In, 107 for ⁷¹Ga and 122 for ⁶⁷Zn, in mb (Pyykkö, Mol. Phys. 116, 1328, 2018), the last good to 8%. The cores are frozen, so their polarisation is left out. The atoms described are any H, any hydroxyl's O, the nearest metal to any H on metal and, where electrons are trapped, the nearby metal or pair of metals whose spheres gain most s electrons in r²SCAN. Beside an H, those must also match the metals that hold the electrons in our DFT code. If that leaves no O or no metal, the most changed one is added, which is that within 4 Å whose 1s level the defect moves most, up or down. In, Ga and Zn count as bonded to O within 2.65, 2.35 and 2.5 Å, and to H within 2.45, 2.2 and 2.25, and H to O within 1.3.", "film's_making": "The film is modelled by 8 cubic, periodic and stoichiometric cells of 174 atoms, with no surface and no hydrogen of their own. A learned potential cooled each from a melt, at 10 K/ps from 1,900 to 700 K, at no pressure. r²SCAN relaxed the cells to zero pressure, though a cube keeps a shear stress of about 1 GPa, and aged them: it put a vacancy (neutral, and +2) or a proton at each O, or a hydride beside each metal atom, relaxed, undid that and relaxed again, and kept any form that was over 0.04 eV lower with no O–O or metal–metal bond. A wider search can still find lower ones. A sputtered or ALD film isn't made so, and its structure may differ.", "known_errors": "Against PySCF's r²SCAN with all electrons in 11 small molecules, the gradients at In, Ga and Zn were on average 10 to 12% too small with the usual potentials, and 2 to 4% with semicore ones, which free the next s and p shells. With either they were about 4% too small at O, and 3% too large at H. In four cells of amorphous InGaZnO₄, semicore potentials raised In's by 10%, Ga's by 9% and Zn's by 4%. No value here is corrected for that. In five defects' cells with the usual potentials, a cutoff of 600 eV or four k-points moved an element's in r²SCAN by under 1% on average. No larger cell was tried, and no second code has repeated a film.", "lab_check": "Against seven measured couplings of Zn, Ga and O in crystalline oxides and hydroxides, r²SCAN's median miss was 20%, which misses our bar of 15%, LAK's 20% and HSE06's 18%. r²SCAN's were 20 to 26% too small at three Ga, 43% at the one Zn, and up to 17% too large at three O. With semicore potentials, which we tried afterwards, its median miss was 18%. We found none at In or H, or in a film.", "series": "Quadrupole couplings: single H atoms in oxygen vacancies in amorphous In–Ga–Zn oxide (In:Ga:Zn = 3:2:1)", "cell": {"name": "cell 3, site 141", "atoms_with_no_defect": "In36 Ga24 Zn12 O102", "side_Å": 12.99, "film's_density_g/cm³": 6.15}, "charge": "+1", "hydrogen_is": "H on metal", "metals_about_the_vacant_site_in_the_perfect_film": "In2GaZn", "atoms_within_4_Å_of_the_defect_or_described_below,_by_their_numbers_in_this_cell,_xyz_in_Å": "the vacant site: 0.12 0.18 0.51; H 173: 0.00 0.00 0.00; Ga 53: 1.34 0.28 -0.94; Zn 67: -1.95 0.14 0.10; In 26: 0.79 -1.72 1.53; O 159: -0.11 -0.36 2.85; O 145: 2.48 -0.63 0.32; O 161: -1.78 -1.00 -1.51; In 16: 0.30 1.71 2.76; O 97: 1.75 2.06 -0.69; O 100: -0.19 1.37 -2.44; O 163: -1.95 2.16 0.06; O 148: 2.32 1.53 2.06; O 143: 1.75 -0.62 -2.47; O 137: -1.19 -2.64 1.16; In 11: -0.27 2.99 -0.86; O 111: 1.10 -2.95 -0.33; O 86: -2.88 -0.42 1.74; Ga 48: -1.63 0.30 -2.86; O 96: 0.58 3.41 1.44; O 131: -1.78 1.99 3.10; Ga 58: 2.43 3.04 0.91; In 21: -1.03 -3.50 -0.77; In 23: -2.17 0.02 3.74", "nuclei": [{"nucleus": "²H of atom 173", "is": "an H on metal", "neighbours_(and_how_many_O_each_metal_has)": "Ga at 1.66 Å (3 O), Zn at 1.96 Å (4 O), In at 2.43 Å (5 O); nearest O at 2.54 and 2.58 Å", "C_Q_MHz": {"r²SCAN": 0.06, "LAK": 0.062, "HSE06": 0.063}, "η": {"r²SCAN": 0.3, "LAK": 0.31, "HSE06": 0.3}}, {"nucleus": "¹⁷O of atom 145", "is": "the most changed O within 4 Å", "neighbours_(and_how_many_O_each_metal_has)": "Ga at 1.89 Å (4 O), Ga at 1.93 Å (3 O), Zn at 2.02 Å (5 O), In at 2.35 Å (5 O)", "from_the_defect_Å": 2.51, "in_the_perfect_film": "Ga at 1.85 Å (4 O), Ga at 1.88 Å (4 O), Zn at 1.96 Å (5 O), In at 2.52 Å (6 O)", "moved_from_there_Å": 0.17, "in_the_perfect_film_in_r²SCAN": {"C_Q_MHz": 3.76, "η": 0.77}, "C_Q_MHz": {"r²SCAN": -3.21, "LAK": -3.07, "HSE06": -3.35}, "η": {"r²SCAN": 0.97, "LAK": 0.97, "HSE06": 0.97}}, {"nucleus": "⁷¹Ga of atom 53", "is": "the nearest metal to an H on metal", "neighbours": "O at 1.81, 1.85 and 1.93 Å; H at 1.66 Å; nearest metal In at 3.16 Å", "from_the_defect_Å": 1.66, "in_the_perfect_film": "O at 1.83, 1.84, 1.88 and 1.89 Å; nearest metal In at 3.15 Å", "moved_from_there_Å": 0.14, "in_the_perfect_film_in_r²SCAN": {"C_Q_MHz": -16.8, "η": 0.83}, "C_Q_MHz": {"r²SCAN": -17.5, "LAK": -17.6, "HSE06": -18.1}, "η": {"r²SCAN": 0.73, "LAK": 0.75, "HSE06": 0.71}}], "other_atoms_within_4_Å": {"columns": "the atom (and its neighbours), its distance from the defect in Å, C_Q in MHz in the perfect film in r²SCAN, the same here in r²SCAN, LAK and HSE06, and η here in r²SCAN", "rows": ["Zn 67 (4 O and 1 H, was 4 O) 1.96 9.1 20.6 21.1 20.9 0.58", "In 26 (5 O and 1 H, was 6 O) 2.26 195 294 291 309 0.17", "O 159 (In3, was In4) 2.41 3.61 4.61 4.30 4.85 0.60", "O 161 (InGaZn) 2.54 2.64 2.52 2.36 2.62 0.82", "In 16 (5 O, was 6 O) 2.73 -249 190 188 202 0.87", "O 97 (In2Ga2) 2.76 -2.11 -2.31 -2.19 -2.39 0.68", "O 100 (In2Ga) 2.80 4.09 3.31 3.15 3.44 0.68", "O 163 (In3Zn) 2.90 -2.29 2.06 1.91 -2.21 0.98", "O 148 (In2Ga) 3.02 3.20 2.94 2.76 3.04 0.67", "O 143 (InGa2) 3.09 6.16 5.94 5.52 6.19 0.57", "O 137 (In2Ga) 3.12 4.05 4.41 4.21 4.58 0.78", "In 11 (6 O) 3.12 255 274 272 289 0.97", "O 111 (In4Zn) 3.16 -1.73 -1.96 -1.91 -2.02 0.25", "O 86 (InGaZn2) 3.29 1.88 2.06 2.02 2.14 0.39", "Ga 48 (4 O) 3.31 18.5 18.8 18.8 19.5 0.95", "O 96 (In2Ga2) 3.39 2.66 2.77 2.63 2.84 0.57", "O 131 (In3) 3.69 5.72 5.16 4.84 5.39 0.45", "Ga 58 (5 O) 3.70 24.8 26.3 26.5 27.1 0.56", "In 21 (5 O) 3.73 264 258 256 271 0.77", "In 23 (6 O) 3.96 -170 -161 -158 -169 0.39"]}, "run_times": ["r²SCAN ground state, with core levels and field gradients, in VASP, 2 runs (174 atoms): 646 to 928 s each on 16 vCPUs (AMD EPYC).", "LAK ground state, with core levels and field gradients, in VASP (174 atoms): 735 s on 16 vCPUs (AMD EPYC).", "HSE06 ground state, with core levels and field gradients, in VASP (174 atoms): 2,644 s on 16 vCPUs (Intel Xeon)."]}